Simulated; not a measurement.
{"formula": "CaSnP", "space_group": "P4/nmm", "property": "surface energy and work function", "of": {"face": "(1 0 0)", "termination": "half a plane of CaSnP, with CaSnP at 2.08 Å beneath it as cut"}, "method": {"name": "r²SCAN+rVV10 on a slab", "program": "dft", "known_error": "In our r²SCAN tests, work functions were 0.2 eV too low on average and up to 0.7 (37 faces of 16 crystals), and five elements' mean surface energies within 21% of measurement; compounds' are untested."}, "notes": ["The surface stress is rough: in our test on one face of a metal, it went from 0.8 to 1.9 N/m with the mesh and the thickness.", "The cut leaves half of one plane on each side, and a face that ends in a whole plane can have very different values.", "The cut breaks 11.0 Ca–P (2.94 Å) and 5.5 Sn–Sn (3.07 Å) bonds per nm², for the two new faces together.", "The slab is bare and stoichiometric. A learned potential (PET-OMat) chose its cut and starting positions, from which r²SCAN+rVV10 relaxed it. A reconstruction may have been missed, and no other thickness was tried.", "The values leave out spin–orbit coupling."], "structure": {"origin_choice": 2, "cell": {"a": 4.162, "c": 8.775}, "sites": [["Ca", "2c", 0.25, 0.25, 0.1587], ["Sn", "2c", 0.25, 0.25, 0.5504], ["P", "2c", 0.25, 0.25, 0.8306]], "relaxed_in": "r²SCAN+rVV10", "starting_structure": "a calculated one, made by putting other elements into a structure from the Materials Project or the Crystallography Open Database and relaxing it with the learned potential PET-OMat", "slab": {"atoms": 48, "thickness_A": 16.6, "surface_cell": {"a": 8.32, "b": 8.77, "gamma": 90.0}}}, "values": {"surface_energy_J_per_m2": 0.87, "work_function_eV": 3.78, "tensile_surface_stress_averaged_over_directions_N_per_m": 0.5, "outer_atoms_move_out_from_slab_middle_A": {"Ca": -0.26, "Sn": -0.02, "P": -0.08}}, "ground_state": {"method": "r²SCAN+rVV10", "program": "dft", "energy_above_hull_meV_per_atom": 0, "magnetic_order": "none"}, "notes_on_the_results": {"notes": ["Another cut of this face gives 0.97 J/m²."]}, "run_times": {"this_property": ["The learned potential PET-OMat, first guess at the structure, which DFT may not use (6 atoms): 11 s on 4 vCPUs (AMD EPYC).", "The learned potential PET-OMat, screening and relaxations of candidate slabs, 3 runs (at most 112 atoms): from 37 s (1 face) to 3.4 min (14 faces) on 16 vCPUs, summing to 4.7 min.", "r²SCAN+rVV10 relaxation in a fixed cell, 4 runs (cell with vacuum, 5 steps): from 14 s (12 atoms, 81 k-points) to 2.9 min (30 atoms, 35 k-points) on 16 vCPUs (Intel Xeon), summing to 5.3 min.", "r²SCAN+rVV10 single point, 7 runs: from 6 s (6 atoms, 1,456 k-points) to 1.9 min (48 atoms, 49 k-points, cell with vacuum) on 16 vCPUs, summing to 4.9 min.", "r²SCAN+rVV10 single point (6 atoms, 1,352 k-points): 27 s on 4 vCPUs (Intel Xeon).", "Together these used 4.0 vCPU-hours.", "These runs were for 4 cuts of its faces together."]}}